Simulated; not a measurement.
{"formula": "FePO4", "space_group": "P6_422", "property": "Bader charges", "method": {"name": "r²SCAN+U (U = 2.5 eV on Fe), with Bader's analysis of the density", "program": "our DFT code", "known_error": "In our tests on over 100 crystals, our DFT code's and VASP's mean charges of an element differed by 0.01 e in the median, and by about 0.3 e at most, in perchlorates, where our DFT code's match a calculation with all the electrons."}, "notes": ["A Bader charge is not an oxidation state: in a salt it's usually smaller, and in an alloy it also counts how the atoms share the space.", "Our own script averages the atoms' charges, and gives any maximum of the density on a bond between two like atoms of a non-metal or metalloid to those atoms.", "The remaining notes are on the crystal's structure and ground state.", "A real form can lie above another if it is made at high pressure or temperature. DFT can also misrank two forms, as r²SCAN puts rutile above anatase, and hcp Co above bcc.", "In our tests on oxides, the gap in r²SCAN with a U missed measured ones by 0.5 eV on average, and was about as often too wide as too narrow.", "r²SCAN+U can choose the wrong magnetic order, or give one to a crystal that really has none."], "caution": "The crystal's structure or ground state is in some doubt; see the notes after the results.", "structure": {"cell": {"a": 5.327, "c": 11.759}, "sites": [["Fe", "3c", 0.5, 0, 0], ["P", "3d", 0.5, 0, 0.5], ["O", "12k", 0.1867, 0.4225, 0.7589]], "relaxed_in": "r²SCAN+U (U = 2.5 eV on Fe)", "starting_structure": "a calculated one from the Materials Project"}, "values": {"mean_charges_e": {"Fe": 2.0, "P": 3.92, "O": -1.48}, "mean_basin_volumes_Å3": {"Fe": 10.0, "P": 2.8, "O": 19.7}}, "ground_state": {"method": "r²SCAN+U", "program": "our DFT code", "energy_above_hull_meV_per_atom": 39, "magnetic_order": "antiferromagnetic"}, "notes_on_the_results": {"notes": ["The basins leave out 5% of the cell, where the density is under 0.001 electrons per bohr³.", "The remaining notes are on the crystal's structure and ground state.", "The crystal lies 39 meV per atom above another structure of this formula, one from the Materials Project in space group P-1.", "Another structure of this formula, a measured one (COD 1518115) in space group P3_121, lies 23 meV per atom below the crystal."]}, "run_times": {"this_property": ["Our DFT code, r²SCAN+U single point with Bader charges (36 atoms, 98 k-points, spin-polarised): 56 s on 16 vCPUs (AMD EPYC)."]}}